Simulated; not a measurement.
{"formula": "C9H7ClN2", "space_group": "P-1", "property": "Bader charges", "method": {"name": "r²SCAN+rVV10, with Bader's analysis of the density", "program": "our DFT code", "known_error": "In our tests on over 100 crystals, our DFT code's and VASP's mean charges of an element differed by 0.01 e in the median, and by about 0.3 e at most, in perchlorates, where our DFT code's match a calculation with all the electrons."}, "notes": ["Sites are numbered by element in the order of the structure's list, and are given only where an element's atoms differ by 0.05 e or more.", "A Bader charge is not an oxidation state: in a salt it's usually smaller, and in an alloy it also counts how the atoms share the space.", "Our own script averages the atoms' charges, and gives any maximum of the density on a bond between two like atoms of a non-metal or metalloid to those atoms.", "The remaining notes are on the crystal's structure and ground state.", "In a crystal of molecules, the gap in r²SCAN+rVV10 was typically 35 to 45% narrower than by G₀W₀ in our tests."], "values": {"mean_charges_e": {"C": 0.25, "H": 0.07, "N": -1.27, "Cl": -0.24}, "charges_of_unlike_sites_e": {"C1": 0.78, "C2": 0.5, "C3": -0.03, "C4": 0.68, "C5": 0.5, "C6": -0.04, "C7": -0.04, "C8": -0.03, "C9": -0.04, "H1": 0.07, "H2": 0.07, "H3": 0.04, "H4": 0.06, "H5": 0.06, "H6": 0.11, "H7": 0.09}, "mean_basin_volumes_Å3": {"C": 9.5, "H": 6.3, "N": 15.4, "Cl": 28.8}}, "structure": {"cell": {"a": 6.799, "b": 7.176, "c": 9.3, "alpha": 69.71, "beta": 72.29, "gamma": 64.98}, "sites": [["C", "2i", 0.0316, 0.2299, 0.1022], ["C", "2i", 0.058, 0.2579, 0.8055], ["C", "2i", 0.0813, 0.2721, 0.6468], ["C", "2i", 0.1591, 0.7423, 0.9501], ["C", "2i", 0.2422, 0.2348, 0.8612], ["C", "2i", 0.2797, 0.2657, 0.5479], ["C", "2i", 0.3762, 0.7236, 0.844], ["C", "2i", 0.4447, 0.2267, 0.7585], ["C", "2i", 0.4616, 0.2428, 0.6038], ["H", "2i", 0.0607, 0.7091, 0.3943], ["H", "2i", 0.2964, 0.2784, 0.4256], ["H", "2i", 0.3581, 0.8527, 0.7377], ["H", "2i", 0.3836, 0.7629, 0.4768], ["H", "2i", 0.4452, 0.5746, 0.8085], ["H", "2i", 0.4175, 0.7922, 0.1953], ["H", "2i", 0.4911, 0.7264, 0.9025], ["N", "2i", 0.1398, 0.7309, 0.0977], ["N", "2i", 0.2221, 0.2201, 0.0145], ["Cl", "2i", 0.009, 0.2051, 0.2999]], "relaxed_in": "r²SCAN+rVV10", "starting_structure": "a measured one from the Crystallography Open Database"}, "ground_state": {"method": "r²SCAN+rVV10", "program": "our DFT code", "energy_above_hull_meV_per_atom": 274, "magnetic_order": "none"}, "notes_on_the_results": {"notes": ["The remaining notes are on the crystal's structure and ground state.", "Its volume ends 6% smaller than in the measured structure from which it began. The calculation leaves out thermal and zero-point expansion."]}, "run_times": {"this_property": ["Our DFT code, r²SCAN+rVV10 single point with Bader charges (38 atoms, 120 k-points): 18 s on 16 vCPUs (AMD EPYC)."]}}